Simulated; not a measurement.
{"formula": "CoP", "space_group": "Pnma", "property": "relaxed structure and ground state", "method": {"name": "rVV10", "program": "VASP 6.6.1", "in_general": "The crystal is relaxed with density functional theory in VASP, a plane-wave PAW code, using rVV10, a nonlocal van der Waals functional, with spin. DFT starts from a learned potential's guess (PET-MAD or PET-OMat) where that lies near the starting structure, and from the starting structure too where the guess goes far. A few collinear magnetic orders are tried wherever a moment survives, and the relaxation keeps the starting symmetry unless such an order lowers it. All this is at 0 K, for perfectly ordered crystals, without zero-point energy, spin–orbit coupling or a Hubbard U. VASP gives the energies, forces and stresses, and our own optimiser moves the atoms and the cell, with the stress corrected for the finite cutoff."}, "structure": {"cell": {"a": 5.111, "b": 3.305, "c": 5.596}, "sites": [["Co", "4c", -0.0014, 0.25, 0.1975], ["P", "4c", 0.1938, 0.25, 0.5827]], "relaxed_in": "rVV10", "starting_structure": "a measured one from the Crystallography Open Database", "before_relaxation": {"space_group": "Pnma", "cell": {"a": 5.076, "b": 3.281, "c": 5.599}, "sites": [["Co", "4c", 0.005, 0.25, 0.2], ["P", "4c", 0.19, 0.25, 0.57]]}}, "values": {"volume_Å3_per_atom": 11.81, "density_g_per_cm3": 6.32, "formation_energy_eV_per_atom": -0.476, "band_gap_eV": 0.0, "magnetic_order": "none"}, "measured": ["Measured at an unlisted temperature: a = 5.076 Å, b = 3.281 Å and c = 5.599 Å (Wyckoff, Crystal Structures, volume 1, 1963; COD 9008928). The relaxed volume is 1.4% larger. In the measured cell, the relaxed fractional coordinates put every atom within 0.08 Å of its measured place."], "notes_on_the_results": {"notes": ["Relaxed CoP: space group Pnma, 8 atoms in the primitive cell, 11.81 Å³ per atom, 6.32 g/cm³", "Neighbours: Co has 6 P at 2.21 to 2.38 Å and 4 Co (2 at 2.62 and 2 at 2.76 Å) [CoP₆ octahedron, angles 72 to 106°]. P has 6 Co at 2.21 to 2.38 Å.", "Formation energy: −0.476 eV per atom, from ferromagnetic hcp Co (space group P6_3/mmc) and black P (space group Cmce; measured enthalpies usually start from red P or else from white P, which lies higher).", "Magnetism: no moments. No lower state came from starting with parallel or opposed spins.", "Band gap (rVV10): none, so it is a metal. The density of states at the Fermi level, averaged over about 0.1 eV, is 0.58 per eV per atom."]}, "run_times": {"this_calculation": ["VASP, rVV10 single point, 10 runs (8 atoms): from 33 s (240 k-points, light settings) to 1.9 min (480 k-points) on 16 vCPUs, summing to 12 min.", "VASP, rVV10 single point, 2 runs (16 atoms, spin-polarised, light settings): 2.0 min (120 k-points) and 3.6 min (150 k-points) on 32 vCPUs.", "The learned potential PET-OMat, finite-difference Hessian to precondition DFT's relaxation, 2 runs (8 atoms): 9 to 11 s each on 4 vCPUs (Intel Xeon).", "VASP, rVV10 relaxation, 2 runs (8 atoms, 3 steps): 2.0 min (224 k-points) and 3.6 min (480 k-points) on 16 vCPUs (Intel Xeon).", "VASP, rVV10 single point with band energies (8 atoms, 480 k-points, bands at 220 k-points): 2.7 min on 16 vCPUs (AMD EPYC).", "Together these used 8.4 vCPU-hours."]}}